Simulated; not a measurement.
{"material": "amorphous InGaZnO₄", "defect": "Zn in place of Ga", "method": "These results are calculated by density functional theory, in the hybrid HSE06 unless a key names another functional. The film is modelled by 6 periodic cells, with no surface, which were chosen from 8 for a low energy and a wide gap. First the learned potential PET-MAD-S 1.6 quenched them from the melt at about 60 K/ps, with springs to keep hot anions from pairing. r²SCAN then aged each by keeping whichever of over 100 local disturbances lowered it, and r²SCAN+rVV10 relaxed it to zero stress. Plain r²SCAN then relaxed its atoms once more. Each site is a random Ga atom of a cell. The film only relaxes about the defect, and isn't melted or annealed with it, so an impurity that was there during growth may be bonded otherwise. Our plane-wave PAW DFT code relaxed each charge at fixed volume and spin, first in r²SCAN (500 eV) from distorted starts and from the neighbouring charges' structures, and then in HSE06 (450 eV) from the best of those, at the k-point (¼, ¼, ¼), with Γ too for the band edges. Spin–orbit coupling and zero-point motion are left out. Charged cells have Kumagai and Oba's correction, and vertical levels that of Gake et al., both in our own code, with the film's dielectric constants from perturbation theory in r²SCAN, at Γ in one to three of its cells.", "known_error": "In our tests, mostly on vacancies, H and main-group guests in oxides and nitrides, a site's thermodynamic level in HSE06 moved by 0.05 eV in VASP at the same structures (root mean square), by 0.2 in a cell four times as large, and by 0.2 with 60% more starts, which moved a mean of six sites by 0.1. Most hardly moved, and a few by 1 eV or more. Those starts moved HSE06's vertical levels by 0.4 eV, and formation energies in both HSE06 and r²SCAN by 0.2, apart from two sites in Si₃N₄. Where we compared them, HSE06's gaps of such cells lay from about 1.5 eV under measured ones (SiO₂ and AlN) to about 1 over (Nb₂O₅), so whether a level near an edge is in a real film's gap isn't settled.", "check_against_measurements": "In HSE06, eleven vertical levels in amorphous oxides were 0.9 eV from measured absorption, photoemission and detrapping energies (root mean square), which misses our bar of 0.6, though an absorption also has the attraction that these leave out. The error in a change was 1.2 eV, against 2.1 for predicting none. HSE06's thermodynamic levels in two silicate glasses failed against redox potentials in melts: under 80% of pairs were in order, and changes were worse than predicting none. A melt compensates each charge and these cells don't, and the errors follow the defect's charge, by about 1 eV for each unit.", "definitions": "A level is the Fermi level at which two relaxed charges are equal in energy, whatever barrier lies between them. A vertical level keeps the atoms of its first charge, and has no attraction between electron and hole. Each method's edges are its own highest filled and lowest empty levels of the same cell with nothing added. They can be tail states, and they and the film's own traps can lie on the miscoordinated atoms that a fast quench leaves. U is the level at which a charge gains an electron less that at which it loses one. It is given only at sites where every carrier is on or beside the defect, and the spin on the Zn changes in both steps with no bond between anions made or broken, so its mean needn't be the difference of the mean levels. A carrier counts as spread if under about half of it lies in a sphere of 15 atoms' volume. So small a cell can't hold a shallow, hydrogen-like state. A state with no unpaired electron is spin-restricted. Each method has its own state of each charge, which is the lowest that it found, except that one with a spread carrier has to be 0.7 eV lower to count, and one with a carrier trapped elsewhere 0.5 eV. Charges that weren't tried can be lower, as the film itself can trap further carriers. A bond is any contact within 0.45 Å of the covalent radii's sum that no third atom bridges at over 80°. Formation energies have the Fermi level at the method's own valence edge, and exchange atoms with hcp Zn and α-Ga. They leave out what the glass itself gained, where undoing the defect shows a gain. If the Zn held all the change, its formal valence would be the charge plus 3. An atom's spin or share is that in its Voronoi cell.", "charges_tried": ["0", "−1"], "site": "3 of 6", "place_angstrom": [4.3, 9.15, 3.38], "bonds_of_the_Ga_that_was_there_in_r2scan": "O at 1.87, O at 1.90, O at 1.90, O at 1.98, O at 2.00 Å", "the_host_cells_atoms_by_number_of_bonds_in_r2scan": {"Ga": {"4": 9, "5": 6}, "In": {"5": 5, "6": 10}, "O": {"3": 24, "4": 36}, "Zn": {"4": 10, "5": 5}}, "structure_before_relaxing_made_from_the_r2scan_host": {"lattice_angstrom": [[11.193, -0.262, -0.136], [-0.263, 10.803, -0.078], [-0.131, -0.079, 10.673]], "positions_angstrom": {"Ga1": [0.13, 7.38, 0.63], "Ga2": [2.57, 9.74, 6.59], "Ga3": [3.86, 1.04, 4.49], "Ga4": [5.54, 6.13, 0.78], "Ga5": [6.96, 1.76, 7.5], "Ga6": [9.32, 9.32, 11.38], "Ga7": [7.17, 3.53, 2.09], "Ga8": [9.48, 0.46, 6.67], "Ga9": [1.56, 3.1, 3.45], "Ga10": [9.74, 8.74, 3.86], "Ga11": [3.21, 8.13, 0.65], "Ga12": [6.94, 7.1, 3.56], "Ga13": [5.36, 2.3, 10.32], "Ga14": [8.97, 8.47, 6.85], "In15": [2.09, 1.77, 6.79], "In16": [7.76, 2.2, 4.61], "In17": [4.68, 3.79, 7.03], "In18": [1.55, 6.71, 3.29], "In19": [4.29, 6.9, 5.77], "In20": [10.52, 3.91, 1.05], "In21": [4.56, 4.21, 3.6], "In22": [0.8, 10.43, 9.0], "In23": [10.08, 5.67, 8.34], "In24": [3.47, 1.12, 1.37], "In25": [7.38, 5.16, 6.05], "In26": [1.71, 4.87, 6.41], "In27": [4.36, 10.01, 8.98], "In28": [6.05, 9.75, 5.97], "In29": [10.47, 2.58, 8.89], "O30": [6.67, 5.79, 10.16], "O31": [5.87, 8.57, 9.52], "O32": [6.16, 5.68, 4.44], "O33": [0.9, 1.2, 2.87], "O34": [2.98, 0.22, 8.07], "O35": [9.38, 7.53, 10.98], "O36": [10.04, 7.03, 6.79], "O37": [8.85, 4.21, 4.88], "O38": [2.71, 8.86, 9.72], "O39": [5.22, -0.16, 4.45], "O40": [5.42, 5.82, 7.2], "O41": [2.51, 4.77, 2.8], "O42": [8.6, 4.72, 1.95], "O43": [3.66, 4.84, 5.39], "O44": [9.15, 9.92, 8.02], "O45": [8.77, 7.16, 3.83], "O46": [5.62, 4.69, 1.85], "O47": [3.22, 7.77, 4.12], "O48": [0.42, 6.83, 9.6], "O49": [-0.2, 3.56, 3.12], "O50": [3.35, 2.34, 3.22], "O51": [8.77, 1.85, 7.92], "O52": [-0.13, 6.12, 1.99], "O53": [9.45, 4.27, 9.84], "O54": [0.45, 5.91, 4.91], "O55": [8.03, 5.49, 7.95], "O56": [7.86, 10.2, 0.2], "O57": [9.86, 1.55, 5.19], "O58": [4.2, 8.91, 6.79], "O59": [9.37, 9.59, 5.44], "O60": [5.9, 2.95, 8.68], "O61": [3.92, 3.08, 0.32], "O62": [7.15, 2.77, 0.35], "O63": [11.04, 4.04, 7.35], "O64": [5.83, 8.32, 4.36], "O65": [7.58, 0.6, 5.98], "O66": [0.3, 1.29, 7.91], "O67": [6.65, 3.17, 6.26], "O68": [9.58, 9.92, 2.47], "O69": [3.78, 6.37, 0.36], "O70": [10.19, 1.86, 0.18], "O71": [6.25, 0.13, 8.1], "O72": [2.97, 10.47, 2.74], "O73": [1.63, 8.0, 1.54], "O74": [8.46, 1.89, 2.61], "O75": [1.28, 3.08, 5.32], "O76": [-0.26, 9.97, 10.75], "O77": [1.03, 9.05, 7.35], "O78": [1.89, 1.07, 10.51], "O79": [2.33, 6.77, 6.89], "O80": [4.07, 2.02, 6.03], "O81": [2.71, 3.54, 7.93], "O82": [0.37, 8.59, 4.12], "O83": [4.63, 8.82, 1.57], "O84": [7.16, 8.22, 7.02], "O85": [6.14, 2.79, 3.45], "O86": [6.78, 7.31, 1.72], "O87": [5.08, 0.62, 0.07], "O88": [1.14, 3.99, 0.0], "O89": [2.34, 0.1, 5.33], "Zn90": [9.83, 5.36, 3.58], "Zn91": [2.28, 2.82, 9.67], "Zn92": [7.39, 9.79, 8.87], "Zn93": [10.49, 3.36, 5.53], "Zn94": [0.44, 1.03, 1.0], "Zn95": [2.74, 4.76, 0.84], "Zn96": [8.29, 6.26, 0.84], "Zn97": [6.44, 6.92, 8.48], "Zn98": [6.34, 9.05, 0.74], "Zn99": [7.48, 4.16, 9.4], "Zn100": [1.2, 10.24, 3.52], "Zn101": [8.39, 1.27, 0.77], "Zn102": [10.22, 1.29, 3.25], "Zn103": [0.48, 7.66, 5.94], "Zn104": [1.86, 7.53, 8.55], "Zn105": [4.3, 9.15, 3.38]}}, "gap_in_hse06_ev": 2.7, "gap_in_r2scan_ev": 1.5, "levels": [{"charges": "0/−1", "above_valence_edge_in_hse06_ev": 0.89, "below_conduction_edge_in_hse06_ev": 1.81, "above_valence_edge_in_r2scan_ev": 0.31, "notes_on_hse06": ["Here the spin changes on the atoms beside the Zn, and hardly on the Zn itself."]}], "vertical_levels": [{"from_charge": "0", "to_charge": "−1", "above_valence_edge_in_hse06_ev": 2.42, "below_conduction_edge_in_hse06_ev": 0.28}], "states_in_hse06": [{"charge": "0", "unpaired_electrons": 1, "carriers": "on or beside the defect", "lowest_of_the_charges_tried_at_fermi_levels": "below 0.89 eV", "formation_energy_in_r2scan_ev": 2.86, "bonds_of_the_added_Zn": "O at 1.95, O at 1.95, O at 1.95, O at 2.09, O at 2.23 Å", "atoms_with_most_spin": [{"atom": "O72", "spin": 0.61, "from_the_added_atom_angstrom": 2.2, "bonds": "Zn at 1.98, In at 2.06, Zn at 2.23 Å"}, {"atom": "O83", "spin": 0.26, "from_the_added_atom_angstrom": 1.9, "bonds": "Ga at 1.83, Zn at 1.94, Zn at 1.95 Å"}], "other_minima": [{"uncorrected_energy_over_this_in_hse06_ev": 0.26, "unpaired_electrons": 1}, {"uncorrected_energy_over_this_in_hse06_ev": 0.51, "unpaired_electrons": 1}], "unpaired_electrons_tried_in_either_method": [1], "starts": {"HSE06": 3, "r²SCAN": 12}, "largest_force_ev_per_angstrom": 0.029, "relaxed_positions_of_atoms_that_moved_over_0.15_angstrom": {"Ga3": [4.03, 1.09, 4.58], "O32": [6.27, 5.54, 4.38], "O47": [3.13, 7.62, 4.19], "O64": [5.82, 8.15, 4.63], "O66": [0.43, 1.37, 8.0], "O72": [2.86, 10.35, 2.42], "O83": [4.49, 9.03, 1.55], "O84": [7.19, 8.33, 7.21], "O86": [6.64, 7.38, 1.79], "Zn105": [4.3, 9.02, 3.49]}}, {"charge": "−1", "unpaired_electrons": 0, "lowest_of_the_charges_tried_at_fermi_levels": "above 0.89 eV", "formation_energy_in_r2scan_ev": 3.18, "correction_included_in_hse06_ev": 0.11, "bonds_of_the_added_Zn": "O at 1.95, O at 1.99, O at 2.04, O at 2.05, O at 2.27 Å", "unpaired_electrons_tried_in_either_method": [0], "starts": {"HSE06": 1, "r²SCAN": 9}, "largest_force_ev_per_angstrom": 0.027, "relaxed_positions_of_atoms_that_moved_over_0.15_angstrom": {"Ga4": [5.5, 6.29, 0.74], "Ga7": [7.04, 3.74, 2.05], "In16": [7.03, 1.62, 4.38], "In21": [4.44, 4.29, 3.54], "In22": [0.96, 10.42, 9.13], "In25": [7.39, 4.96, 5.99], "O37": [8.98, 4.23, 4.98], "O39": [5.49, 0.11, 4.48], "O46": [5.52, 4.86, 1.83], "O47": [3.25, 7.6, 4.1], "O57": [10.36, 1.3, 5.4], "O59": [9.26, 9.46, 5.4], "O64": [5.87, 8.28, 4.5], "O66": [0.62, 1.45, 8.28], "O67": [6.59, 2.99, 6.12], "O72": [3.06, 10.58, 2.88], "O74": [8.37, 1.63, 2.82], "O78": [1.97, 1.0, 10.7], "O84": [7.21, 8.26, 7.18], "O85": [5.95, 2.84, 3.21], "Zn93": [10.38, 3.19, 5.7], "Zn102": [10.17, 1.32, 3.45]}}]}